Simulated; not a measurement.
{"property": "hyperfine couplings of a paramagnetic defect, as ESR and ENDOR would see them", "host": "wurtzite GaN", "formula": "GaN", "defect": "Fe on a site of Ga next to an interstitial H", "symbol": "Fe_Ga–H_i", "charge": 0, "spin_S": "2", "method": "Every coupling is calculated by DFT, and not measured, in the plane-wave PAW program VASP 6.6.1 (a patched build), with the tensors as in Szász, Hornos, Marsman and Gali (Phys. Rev. B 88, 075202). Each is under its method's name: the screened hybrid HSE06; DD-PBE0, an unscreened hybrid with a share of 1/ε∞ = 0.184 of exact exchange (with ε∞ from r²SCAN in our DFT code); the meta-GGA r²SCAN; or the GGA PBEsol. With less exact exchange a trapped carrier tends to spread further. The cell has 156 sites, on r²SCAN's lattice from our DFT code, with the Γ point alone, a cutoff of 405 eV and the PAW files Fe_pv, Ga_d_GW, H and N. The starting structure and the spin came from an earlier search over sites, shapes and spins, in r²SCAN and HSE06 in our DFT code. HSE06 relaxed it at that spin, aiming at forces under 0.05 eV/Å. Each method was then made self-consistent at that one structure and spin, from HSE06's orbitals. To show the one k-point's error, which is probably smaller in the hybrids, PBEsol was also run on a 2×2×2 Monkhorst–Pack mesh. The contact term includes VASP's perturbative term for the core's polarisation at Fe and N, which VASP finds with a GGA's potential in every method. It leaves out the frozen core's polarisation at Ga. No zero-field splitting is given, since this method can't give one for spins on heavier atoms or on separate anions. The calculation is scalar-relativistic, with no spin–orbit coupling, and so has no g shift and no orbital term. It has no vibrations either. Nuclear spins, moments and abundances are from EasySpin's table, after Stone (IAEA INDC(NDS)-0658 and 0650).", "lab_check": "For transition-metal guests' own nuclei, the method missed its check against 28 measured couplings: HSE06's median error in a coupling's size was 39%, with 8 within 30%. DD-PBE0's was 39%, r²SCAN's 51% and PBEsol's 48%. Even the 16 d³ and d⁵ ions of V to Fe, which have little orbital moment, were all too small in size in HSE06, by 30 to 57%. The 5 d⁷ and d⁸ ions of Co, Ni and Cu, whose orbital term is left out, were all too large, by 15 to 216%. For nuclei other than transition-metal guests' own, the method passed its check against 73 measured couplings of 45 centres: HSE06's median error in a coupling's size was 7%, with 65 within 30%. DD-PBE0's was 7%, r²SCAN's 10% and PBEsol's 19%. HSE06's median error in 16 measured quadrupole couplings' sizes was 8%, and 58 of 71 centres had the point group of their source's model. Signs weren't checked, and many of the measured values were read from abstracts or from others' tables. Another 8 measured centres have no finished calculation.", "known_error": "In tests in HSE06 on a few centres, the largest coupling of the atom with the most spin changed by up to 7% in a cell twice as large (5 centres, in SiC, AlN, Si₃N₄ and HfO₂), by up to 3% with a higher cutoff and finer grids (9 centres), and by under 1% when relaxed further (10). In the first two of those tests, weaker couplings changed by up to 11% and 6%. All of those were at the Γ point. For five more centres in smaller cells of InGaZnO₄, In₂O₃ and ZnO, three of them at a mean-value point, the higher cutoff and finer grids changed none by over 4%. In narrower gaps the spin reaches further, and the errors are larger: for Se⁺ in Si, in PBEsol, 512 sites on a mesh changed the nearest Si's coupling by about 20%, and a weaker one by over a factor of two. Each PAW file was tested on a few small radicals or free ions, against all-electron X2C in PySCF in the same functional, with the coupling's operator by our own code. Each isotope below has VASP's error in a for the worst test with s-like spin, and for the worst with pure p or d spin, whose a comes from polarisation alone, where there was such a test. Those errors are percentages of the all-electron HSE06 value, and a positive one lies on the side away from zero. With p or d spin, much of r²SCAN's and PBEsol's difference from HSE06 in a is this error in the core's treatment, so b and the atoms' spins compare the functionals more fairly. The field gradients weren't tested in that way. Quadrupole couplings of B, Zn, Ga, Ge and In may be somewhat off. Searching 61 defects again, with three times the random moves, found a lower state at 7 of their 183 stable charges (4%).", "definitions": "Couplings are for H = S·A·I, with the state's whole spin S, and include the sign of the isotope's magnetic moment. The isotropic part a is the contact term. The axial part b is half of the dipolar principal value of largest size, so an axial tensor has a + 2b along its axis and a − b across it. At g = 2, 28.0 MHz splits a line by 1 mT. Vzz is the electric field gradient's principal value of largest size, and η is |Vxx − Vyy|/|Vzz|. In the methods other than HSE06, b and Vzz are from the principal values whose axes lie nearest to HSE06's. An atom's spin is the net spin, in electrons, of all the space that is nearer to it than to any other atom, so a vacancy's is shared among its neighbours. The parts by angular momentum are those within its PAW sphere, which misses much of a diffuse orbital and can take in some of a neighbour's. Places are in Å from the defect's middle. They and the axes are in the Cartesian frame of the primitive cell below. A small v is a vacancy.", "notes": ["Spin lies in the d shell of Fe. Except in high-spin d⁵ and octahedral d³, the missing orbital term can change its couplings by up to a factor of three, or even their sign."], "structure_in_HSE06": {"in_words": "One Fe lies 0.64 Å from a 4-fold site of Ga, with 1 H at 1.87 Å and 3 N at 1.93 to 1.94 Å. One H lies between the sites, with 1 N at 1.02 Å. Those two atoms are 1.87 Å apart.", "atoms_as_element_x_y_z_spin": ["Fe -0.76 0.44 0.31 3.58", "H 0.76 -0.44 -0.31 0.01", "N 1.60 -0.92 -0.64 -0.01", "N -1.93 -0.82 -0.56 0.10", "N -0.25 2.08 -0.56 0.10", "N -0.26 0.15 2.17 0.10", "Ga 1.39 -0.81 -2.57 0.00", "Ga 1.39 -2.70 0.11 0.00", "Ga 3.03 0.14 0.11 0.00"]}, "spin_on_all_atoms_by_element": {"HSE06": {"Fe": 3.58, "Ga": 0.07, "H": 0.01, "N": 0.34}, "DD-PBE0": {"Fe": 3.53, "Ga": 0.08, "H": 0.01, "N": 0.39}, "r²SCAN": {"Fe": 3.47, "Ga": 0.08, "H": 0.01, "N": 0.44}, "PBEsol": {"Fe": 3.33, "Ga": 0.11, "H": 0.02, "N": 0.54}, "PBEsol on the mesh": {"Fe": 3.32, "Ga": 0.12, "H": 0.02, "N": 0.54}}, "isotopes": {"⁵⁷Fe": {"I": "1/2", "γ/2π_MHz/T": 1.379, "natural_abundance_percent": 2.119, "tests_on_radicals": {"with pure d spin": {"all_electron_a_in_HSE06_MHz": -40.0, "VASP's_error_percent": {"HSE06": -3, "r²SCAN": 23, "PBEsol": 2}}}}, "¹H": {"I": "1/2", "γ/2π_MHz/T": 42.577, "natural_abundance_percent": 99.9885, "tests_on_radicals": {"with s-like spin": {"all_electron_a_in_HSE06_MHz": 1440, "VASP's_error_percent": {"HSE06": 0, "r²SCAN": 1, "PBEsol": 0}}}}, "⁶⁹Ga": {"I": "3/2", "γ/2π_MHz/T": 10.248, "Q_barn": 0.171, "natural_abundance_percent": 60.108, "tests_on_radicals": {"with s-like spin": {"all_electron_a_in_HSE06_MHz": 1783, "VASP's_error_percent": {"HSE06": -1, "r²SCAN": -3, "PBEsol": 0}}, "with pure p spin": {"all_electron_a_in_HSE06_MHz": -310, "VASP's_error_percent": {"HSE06": 22, "r²SCAN": 31, "PBEsol": 5}}, "VASP's_error_in_b_in_HSE06_percent": -2}}, "¹⁴N": {"I": "1", "γ/2π_MHz/T": 3.078, "Q_barn": 0.02044, "natural_abundance_percent": 99.632, "tests_on_radicals": {"with s-like spin": {"all_electron_a_in_HSE06_MHz": 127, "VASP's_error_percent": {"HSE06": 2, "r²SCAN": 13, "PBEsol": 5}}, "with pure p spin": {"all_electron_a_in_HSE06_MHz": 26.2, "VASP's_error_percent": {"HSE06": 6, "r²SCAN": 67, "PBEsol": 22}}, "VASP's_error_in_b_in_HSE06_percent": 3}}}, "about_the_shells": "No symmetry was imposed on the runs. The approximate point group has those of the crystal's operations that keep the nearby atoms within 0.07 Å (0.2 Å in a flexible network, if its bonds match), and the main spins and their couplings within 15%, in HSE06 or on a mesh if one was run. Spins and tensors are averaged over it, since the supercell and its k-point often have less symmetry than the defect. Where they split like nuclei by more than that, the group found is too low. A shell is the nuclei of one element that lie about as far from the defect's middle and whose principal values match within about 5% of the largest, by symmetry or by chance. Its values are their mean, and its place, neighbours and axis are those of one of them. Only the defect's own atoms, those with the most spin and the most strongly coupled are given, and none that lies nearly as close to the defect's image in the next cell. The values are for one frozen structure, whose spin can be gathered on fewer atoms than ESR finds. A real centre that hops or tunnels between like distortions shows their average, and one on another of the host's sites may differ.", "approximate_point_group": "Cs", "shells": [{"nucleus": "⁵⁷Fe", "count": 1, "role": "the defect's own and the one with the most spin in HSE06", "place_Å": "-0.76 0.44 0.31", "neighbours": "1 H at 1.87 Å and 3 N at 1.93 to 1.94 Å", "spin_on_each_atom": {"HSE06": 3.576, "DD-PBE0": 3.526, "r²SCAN": 3.472, "PBEsol": 3.334, "PBEsol on the mesh": 3.324}, "spin_in_its_sphere_in_HSE06": {"s": 0.015, "p": 0.065, "d": 3.44}, "isotropic_a_MHz": {"HSE06": -17.3, "DD-PBE0": -16.6, "r²SCAN": -13.3, "PBEsol": -13.8, "PBEsol on the mesh": -13.6}, "core's_part_of_a_in_HSE06_MHz": -29.3, "axial_b_MHz": {"HSE06": -4.98, "DD-PBE0": -4.81, "r²SCAN": -4.17, "PBEsol": -3.99, "PBEsol on the mesh": -4.12}, "principal_values_in_HSE06_MHz": [-27.3, -12.5, -12.2], "axis_of_b_in_HSE06": "0.82 -0.47 -0.32"}, {"nucleus": "¹H", "count": 1, "role": "the defect's own", "place_Å": "0.76 -0.44 -0.31", "from_the_nearest_atom_with_the_most_spin_Å": 1.87, "neighbours": "1 N at 1.02 Å and 1 Fe at 1.87 Å", "spin_on_each_atom": {"HSE06": 0.009, "DD-PBE0": 0.011, "r²SCAN": 0.008, "PBEsol": 0.016, "PBEsol on the mesh": 0.017}, "spin_in_its_sphere_in_HSE06": {"p": -0.003}, "isotropic_a_MHz": {"HSE06": 0.28, "DD-PBE0": 0.0, "r²SCAN": -0.21, "PBEsol": -0.75, "PBEsol on the mesh": -0.72}, "axial_b_MHz": {"HSE06": 9.53, "DD-PBE0": 9.44, "r²SCAN": 9.16, "PBEsol": 9.09, "PBEsol on the mesh": 9.01}, "principal_values_in_HSE06_MHz": [19.3, -9.28, -9.22], "axis_of_b_in_HSE06": "0.82 -0.47 -0.33"}, {"nucleus": "⁶⁹Ga", "count": 2, "place_Å": "1.35 2.90 0.11", "from_the_nearest_atom_with_the_most_spin_Å": 3.25, "neighbours": "4 N at 1.92 to 1.96 Å", "spin_on_each_atom": {"HSE06": 0.01, "DD-PBE0": 0.011, "r²SCAN": 0.012, "PBEsol": 0.014, "PBEsol on the mesh": 0.015}, "spin_in_its_sphere_in_HSE06": {"s": 0.003, "p": 0.005, "d": 0.003}, "isotropic_a_MHz": {"HSE06": 15.9, "DD-PBE0": 17.0, "r²SCAN": 18.5, "PBEsol": 21.0, "PBEsol on the mesh": 22.2}, "axial_b_MHz": {"HSE06": 1.19, "DD-PBE0": 1.25, "r²SCAN": 1.3, "PBEsol": 1.48, "PBEsol on the mesh": 1.45}, "principal_values_in_HSE06_MHz": [18.2, 15.0, 14.4], "axis_of_b_in_HSE06": "0.84 0.48 0.26", "quadrupole_coupling_eQVzz/h_MHz": {"HSE06": -5.43, "DD-PBE0": -5.24, "r²SCAN": -4.99, "PBEsol": -4.58, "PBEsol on the mesh": -4.7}, "η_in_HSE06": 0.45}, {"nucleus": "⁶⁹Ga", "count": 2, "place_Å": "-0.23 1.98 -2.49", "from_the_nearest_atom_with_the_most_spin_Å": 3.24, "neighbours": "4 N at 1.93 to 1.95 Å", "spin_on_each_atom": {"HSE06": 0.009, "DD-PBE0": 0.01, "r²SCAN": 0.011, "PBEsol": 0.013, "PBEsol on the mesh": 0.014}, "spin_in_its_sphere_in_HSE06": {"s": 0.003, "p": 0.005, "d": 0.003}, "isotropic_a_MHz": {"HSE06": 13.5, "DD-PBE0": 14.4, "r²SCAN": 15.5, "PBEsol": 17.3, "PBEsol on the mesh": 18.4}, "axial_b_MHz": {"HSE06": 1.21, "DD-PBE0": 1.28, "r²SCAN": 1.32, "PBEsol": 1.52, "PBEsol on the mesh": 1.49}, "principal_values_in_HSE06_MHz": [15.9, 12.6, 11.9], "axis_of_b_in_HSE06": "-0.03 -0.03 1.00", "quadrupole_coupling_eQVzz/h_MHz": {"HSE06": -3.33, "DD-PBE0": -3.24, "r²SCAN": -3.06, "PBEsol": -3.0, "PBEsol on the mesh": -2.97}, "η_in_HSE06": 0.7}, {"nucleus": "⁶⁹Ga", "count": 1, "place_Å": "1.34 -0.78 2.69", "from_the_nearest_atom_with_the_most_spin_Å": 3.4, "neighbours": "4 N at 1.92 to 1.96 Å", "spin_on_each_atom": {"HSE06": 0.01, "DD-PBE0": 0.011, "r²SCAN": 0.011, "PBEsol": 0.014, "PBEsol on the mesh": 0.014}, "spin_in_its_sphere_in_HSE06": {"s": 0.003, "p": 0.005, "d": 0.002}, "isotropic_a_MHz": {"HSE06": 11.8, "DD-PBE0": 12.5, "r²SCAN": 13.4, "PBEsol": 14.3, "PBEsol on the mesh": 15.3}, "axial_b_MHz": {"HSE06": 1.13, "DD-PBE0": 1.2, "r²SCAN": 1.26, "PBEsol": 1.52, "PBEsol on the mesh": 1.5}, "principal_values_in_HSE06_MHz": [14.0, 10.8, 10.5], "axis_of_b_in_HSE06": "0.81 -0.47 0.35", "quadrupole_coupling_eQVzz/h_MHz": {"HSE06": -5.69, "DD-PBE0": -5.47, "r²SCAN": -5.21, "PBEsol": -4.61, "PBEsol on the mesh": -4.66}, "η_in_HSE06": 0.49}, {"nucleus": "⁶⁹Ga", "count": 2, "place_Å": "-0.24 2.00 2.74", "from_the_nearest_atom_with_the_most_spin_Å": 2.93, "neighbours": "4 N at 1.94 to 1.96 Å", "spin_on_each_atom": {"HSE06": 0.008, "DD-PBE0": 0.009, "r²SCAN": 0.01, "PBEsol": 0.013, "PBEsol on the mesh": 0.013}, "spin_in_its_sphere_in_HSE06": {"s": 0.002, "p": 0.003, "d": 0.004}, "isotropic_a_MHz": {"HSE06": 7.7, "DD-PBE0": 8.34, "r²SCAN": 8.42, "PBEsol": 10.9, "PBEsol on the mesh": 11.4}, "axial_b_MHz": {"HSE06": 0.84, "DD-PBE0": 0.89, "r²SCAN": 0.9, "PBEsol": 1.09, "PBEsol on the mesh": 1.07}, "principal_values_in_HSE06_MHz": [9.38, 7.48, 6.25], "axis_of_b_in_HSE06": "0.04 0.90 0.44", "quadrupole_coupling_eQVzz/h_MHz": {"HSE06": -3.14, "DD-PBE0": -3.23, "r²SCAN": -3.3, "PBEsol": -3.69, "PBEsol on the mesh": -3.7}, "η_in_HSE06": 0.64}, {"nucleus": "⁶⁹Ga", "count": 2, "place_Å": "-1.86 2.95 0.11", "from_the_nearest_atom_with_the_most_spin_Å": 2.75, "neighbours": "4 N at 1.93 to 1.96 Å", "spin_on_each_atom": {"HSE06": 0.001, "DD-PBE0": 0.002, "r²SCAN": 0.001, "PBEsol": 0.005, "PBEsol on the mesh": 0.005}, "spin_in_its_sphere_in_HSE06": {"s": 0.001, "p": 0.001, "d": 0.002}, "isotropic_a_MHz": {"HSE06": 4.93, "DD-PBE0": 5.31, "r²SCAN": 4.62, "PBEsol": 6.45, "PBEsol on the mesh": 7.21}, "axial_b_MHz": {"HSE06": 0.66, "DD-PBE0": 0.72, "r²SCAN": 0.74, "PBEsol": 1.08, "PBEsol on the mesh": 1.06}, "principal_values_in_HSE06_MHz": [6.25, 4.75, 3.79], "axis_of_b_in_HSE06": "0.79 -0.55 -0.29", "quadrupole_coupling_eQVzz/h_MHz": {"HSE06": -7.01, "DD-PBE0": -7.13, "r²SCAN": -7.29, "PBEsol": -7.66, "PBEsol on the mesh": -7.7}, "η_in_HSE06": 0.53}, {"nucleus": "¹⁴N", "count": 1, "place_Å": "-0.26 0.15 2.17", "from_the_nearest_atom_with_the_most_spin_Å": 1.94, "neighbours": "3 Ga at 1.92 to 1.94 Å and 1 Fe at 1.94 Å", "spin_on_each_atom": {"HSE06": 0.102, "DD-PBE0": 0.112, "r²SCAN": 0.128, "PBEsol": 0.15, "PBEsol on the mesh": 0.148}, "spin_in_its_sphere_in_HSE06": {"s": 0.003, "p": 0.052}, "isotropic_a_MHz": {"HSE06": 2.3, "DD-PBE0": 2.3, "r²SCAN": 3.8, "PBEsol": 1.97, "PBEsol on the mesh": 2.13}, "core's_part_of_a_in_HSE06_MHz": -1.05, "axial_b_MHz": {"HSE06": 0.51, "DD-PBE0": 0.55, "r²SCAN": 0.63, "PBEsol": 0.63, "PBEsol on the mesh": 0.63}, "principal_values_in_HSE06_MHz": [3.32, 2.07, 1.52], "axis_of_b_in_HSE06": "0.12 -0.07 0.99", "quadrupole_coupling_eQVzz/h_MHz": {"HSE06": -1.29, "DD-PBE0": -1.26, "r²SCAN": -1.22, "PBEsol": -1.13, "PBEsol on the mesh": -1.14}, "η_in_HSE06": 0.03}], "agreement_between_methods": {"about": "Each is against HSE06. The overlap is 1 − Σ|s − s′|/Σ(|s| + |s′|) over all atoms, and is 1 where their spins are the same. The counts and the mean are over the shells above that have a principal value of 5 MHz or more in HSE06, and the mean is of the changes' sizes, in the principal value whose axis lies nearest to that of HSE06's largest.", "DD-PBE0": {"overlap_of_the_atoms'_spins": 0.99, "shells_with_the_same_sign_of_a": "6 of 7", "same_strongest_shell": true, "mean_change_in_the_largest_principal_value_percent": 6}, "r²SCAN": {"overlap_of_the_atoms'_spins": 0.97, "shells_with_the_same_sign_of_a": "6 of 7", "same_strongest_shell": true, "mean_change_in_the_largest_principal_value_percent": 12}, "PBEsol": {"overlap_of_the_atoms'_spins": 0.94, "shells_with_the_same_sign_of_a": "6 of 7", "same_strongest_shell": false, "mean_change_in_the_largest_principal_value_percent": 27}}, "host_crystal": {"space_group": "P6_3mc", "primitive_cell_Å": ["3.1839 0.0000 0.0000", "-1.5920 2.7574 0.0000", "0.0000 0.0000 5.1846"], "supercell_matrix": [[3, -1, 1], [-2, -3, 2], [1, -2, -2]], "nearest_image_Å": 12.6}, "run_times": ["a rough start in PBEsol or PBEsol+U, an HSE06 relaxation, and the couplings in HSE06 and then in the three other methods, and in PBEsol on a mesh, in VASP (157 atoms): 6,280 s on 32 vCPUs (AMD EPYC)."]}